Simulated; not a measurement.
{"material": "amorphous Nb₂O₅", "defect": "F in place of O", "method": "These results are calculated by density functional theory, in the hybrid HSE06 unless a key names another functional. The film is modelled by 6 periodic cells, with no surface, which were chosen from 8 for a low energy and a wide gap. First the learned potential PET-MAD-S 1.6 quenched them from the melt at about 60 K/ps, with springs to keep hot anions from pairing. r²SCAN then aged each by keeping whichever of over 100 local disturbances lowered it, and r²SCAN+rVV10 relaxed it to zero stress. Plain r²SCAN then relaxed its atoms once more. Each site is a random O atom of a cell. The film only relaxes about the defect, and isn't melted or annealed with it, so an impurity that was there during growth may be bonded otherwise. Our plane-wave PAW DFT code relaxed each charge at fixed volume and spin, first in r²SCAN (500 eV) from distorted starts and from the neighbouring charges' structures, and then in HSE06 (450 eV) from the best of those, at Γ. Spin–orbit coupling and zero-point motion are left out. Charged cells have Kumagai and Oba's correction, and vertical levels that of Gake et al., both in our own code, with the film's dielectric constants from perturbation theory in r²SCAN, at Γ in one to three of its cells.", "known_error": "In our tests, mostly on vacancies, H and main-group guests in oxides and nitrides, a site's thermodynamic level in HSE06 moved by 0.05 eV in VASP at the same structures (root mean square), by 0.2 in a cell four times as large, and by 0.2 with 60% more starts, which moved a mean of six sites by 0.1. Most hardly moved, and a few by 1 eV or more. Those starts moved HSE06's vertical levels by 0.4 eV, and formation energies in both HSE06 and r²SCAN by 0.2, apart from two sites in Si₃N₄. Where we compared them, HSE06's gaps of such cells lay from about 1.5 eV under measured ones (SiO₂ and AlN) to about 1 over (Nb₂O₅), so whether a level near an edge is in a real film's gap isn't settled.", "check_against_measurements": "In HSE06, eleven vertical levels in amorphous oxides were 0.9 eV from measured absorption, photoemission and detrapping energies (root mean square), which misses our bar of 0.6, though an absorption also has the attraction that these leave out. The error in a change was 1.2 eV, against 2.1 for predicting none. HSE06's thermodynamic levels in two silicate glasses failed against redox potentials in melts: under 80% of pairs were in order, and changes were worse than predicting none. A melt compensates each charge and these cells don't, and the errors follow the defect's charge, by about 1 eV for each unit.", "warnings": ["Some of these results are doubtful; see the notes after them."], "definitions": "A level is the Fermi level at which two relaxed charges are equal in energy, whatever barrier lies between them. A vertical level keeps the atoms of its first charge, and has no attraction between electron and hole. Each method's edges are its own highest filled and lowest empty levels of the same cell with nothing added. They can be tail states, and they and the film's own traps can lie on the miscoordinated atoms that a fast quench leaves. U is the level at which a charge gains an electron less that at which it loses one. It is given only at sites where every carrier is on or beside the defect, so its mean needn't be the difference of the mean levels. A carrier counts as spread if under about half of it lies in a sphere of 15 atoms' volume. So small a cell can't hold a shallow, hydrogen-like state. A state with no unpaired electron is spin-restricted. Each method has its own state of each charge, which is the lowest that it found, except that one with a spread carrier has to be 0.7 eV lower to count, and one with a carrier trapped elsewhere 0.5 eV. Charges that weren't tried can be lower, as the film itself can trap further carriers. A bond is any contact within 0.45 Å of the covalent radii's sum that no third atom bridges at over 80°. Formation energies have the Fermi level at the method's own valence edge, and exchange atoms with F₂ molecules and O₂ molecules. They leave out what the glass itself gained, where undoing the defect shows a gain. An atom's spin or share is that in its Voronoi cell.", "charges_tried": ["+1", "0", "−1"], "site": "4 of 6", "place_angstrom": [5.87, 1.33, 8.02], "bonds_of_the_O_that_was_there_in_r2scan": "Nb at 1.91, Nb at 1.93 Å", "the_host_cells_atoms_by_number_of_bonds_in_r2scan": {"Nb": {"5": 10, "6": 20}, "O": {"2": 56, "3": 18, "4": 1}}, "structure_before_relaxing_made_from_the_r2scan_host": {"lattice_angstrom": [[11.146, -0.055, -0.08], [-0.055, 11.798, -0.099], [-0.082, -0.099, 11.873]], "positions_angstrom": {"Nb1": [10.47, 2.58, 9.52], "Nb2": [3.68, 3.13, -0.03], "Nb3": [6.65, 0.6, 6.44], "Nb4": [0.26, 9.41, 7.47], "Nb5": [9.34, 5.57, 2.59], "Nb6": [10.39, 7.79, 9.98], "Nb7": [5.37, 7.51, 9.48], "Nb8": [9.34, 8.76, 0.7], "Nb9": [3.93, 10.33, 2.14], "Nb10": [6.55, 10.57, 11.23], "Nb11": [3.1, 10.38, 9.17], "Nb12": [10.72, 11.57, 2.55], "Nb13": [5.12, 1.11, 9.78], "Nb14": [1.64, 2.27, 4.47], "Nb15": [2.14, 8.48, 4.59], "Nb16": [8.11, 5.39, 8.42], "Nb17": [1.86, 1.75, 8.07], "Nb18": [5.87, 4.78, 1.79], "Nb19": [5.63, 8.73, 5.91], "Nb20": [1.47, 5.82, 3.43], "Nb21": [4.78, 4.15, 8.22], "Nb22": [3.64, 6.84, 0.79], "Nb23": [1.7, 0.52, 11.79], "Nb24": [6.46, 5.13, 5.18], "Nb25": [0.69, 5.01, 11.75], "Nb26": [6.64, 7.96, 3.22], "Nb27": [9.17, 11.28, 8.78], "Nb28": [8.69, 2.43, 3.81], "Nb29": [9.97, 0.53, 5.99], "Nb30": [5.19, 1.92, 3.35], "O31": [2.79, 11.34, 1.15], "O32": [0.78, 3.27, 8.57], "O33": [10.88, 1.05, 7.68], "O34": [3.73, 1.15, 11.25], "O35": [7.71, 8.61, 1.93], "O36": [5.5, 10.5, 0.78], "O37": [5.22, 9.15, 3.36], "O38": [7.05, 2.05, 2.93], "O39": [9.3, 6.78, 8.54], "O40": [10.98, 8.51, 11.62], "O41": [3.54, 8.6, 1.35], "O42": [7.61, 10.67, 9.28], "O43": [3.34, 0.56, 8.66], "O44": [4.88, 2.85, 1.57], "O45": [8.71, 8.02, 10.79], "O46": [10.67, 11.26, 4.52], "O47": [3.74, 8.68, 8.97], "O48": [4.46, 7.05, 11.06], "O49": [5.46, 6.65, 2.04], "O50": [0.68, 8.82, 5.71], "O51": [0.25, 0.19, 0.81], "O52": [9.5, 3.63, 2.65], "O53": [5.95, 8.1, 7.56], "O54": [1.2, 4.05, 4.24], "O55": [2.27, 4.12, 11.06], "O56": [7.53, 4.72, 1.22], "O57": [9.52, 0.96, 10.0], "O58": [4.6, 4.92, 0.31], "O59": [10.79, 3.33, 11.17], "O60": [5.64, 4.2, 3.63], "O61": [5.65, 6.83, 4.95], "O62": [2.4, 6.55, 4.9], "O63": [10.42, 2.09, 4.99], "O64": [6.57, 4.01, 8.55], "O65": [7.74, 6.12, 3.52], "O66": [3.76, 8.74, 5.72], "O67": [7.66, 5.62, 6.64], "O68": [9.22, 3.83, 8.86], "O69": [1.75, 1.43, 6.16], "O70": [8.4, 0.6, 7.42], "O71": [2.17, 2.29, 0.83], "O72": [9.35, 0.8, 2.59], "O73": [4.86, 10.95, 9.82], "O74": [3.19, 3.01, 7.8], "O75": [5.92, 10.69, 6.22], "O76": [4.64, 3.03, 10.05], "O77": [1.69, 10.52, 7.75], "O78": [6.51, 0.75, 10.94], "O79": [1.98, 6.66, 0.03], "O80": [2.07, 10.57, 10.63], "O81": [9.48, 6.91, 1.29], "O82": [2.92, 5.59, 2.27], "O83": [1.12, 1.07, 3.18], "O84": [2.67, 10.02, 3.59], "O85": [4.35, 5.82, 8.65], "O86": [4.84, 0.18, 3.02], "O87": [6.87, 6.36, 9.53], "O88": [1.31, 7.75, 3.05], "O89": [8.31, 10.37, 0.1], "O90": [0.3, 5.17, 1.65], "O91": [8.21, 0.77, 5.09], "O92": [1.15, 1.26, 10.05], "O93": [5.22, 4.37, 6.32], "O94": [7.29, 8.69, 4.86], "O95": [10.28, 9.82, 2.03], "O96": [6.2, 8.87, 10.42], "O97": [3.42, 2.43, 4.03], "O98": [10.58, 6.01, 3.82], "O99": [10.81, 5.98, 10.52], "O100": [10.35, 9.77, 9.21], "O101": [9.87, 10.46, 6.92], "O102": [5.71, 1.64, 5.25], "O103": [7.9, 3.68, 4.92], "O104": [0.57, 7.92, 8.5], "F105": [5.87, 1.33, 8.02]}}, "gap_in_hse06_ev": 4.3, "gap_in_r2scan_ev": 3.21, "levels": [{"charges": "+1/0", "above_valence_edge_in_hse06_ev": 3.84, "below_conduction_edge_in_hse06_ev": 0.46, "above_valence_edge_in_r2scan_ev": 2.98, "notes_on_hse06": ["Here the spin changes on the atoms beside the F, and hardly on the F itself."]}, {"charges": "0/−1", "above_valence_edge_in_hse06_ev": 3.78, "below_conduction_edge_in_hse06_ev": 0.52, "notes_on_hse06": ["Here the spin changes on the atoms beside the F, and hardly on the F itself."]}, {"charges": "+1/−1", "above_valence_edge_in_hse06_ev": 3.81, "below_conduction_edge_in_hse06_ev": 0.49}], "vertical_levels": [{"from_charge": "0", "to_charge": "+1", "above_valence_edge_in_hse06_ev": 2.5, "below_conduction_edge_in_hse06_ev": 1.8}, {"from_charge": "−1", "to_charge": "0", "above_valence_edge_in_hse06_ev": 2.82, "below_conduction_edge_in_hse06_ev": 1.48}], "u_by_charge_in_hse06_ev": {"0": -0.06}, "states_in_hse06": [{"charge": "+1", "unpaired_electrons": 0, "lowest_of_the_charges_tried_at_fermi_levels": "below 3.81 eV", "formation_energy_in_hse06_ev": -3.37, "formation_energy_in_r2scan_ev": -3.0, "correction_included_in_hse06_ev": 0.03, "bonds_of_the_added_F": "Nb at 2.04, Nb at 2.10 Å", "other_minima": [{"uncorrected_energy_over_this_in_hse06_ev": 0.06, "unpaired_electrons": 0}], "unpaired_electrons_tried_in_either_method": [0], "starts": {"HSE06": 2, "r²SCAN": 11}, "largest_force_ev_per_angstrom": 0.029, "relaxed_positions_of_atoms_that_moved_over_0.15_angstrom": {"Nb1": [10.2, 3.08, 9.48], "Nb4": [0.13, 9.28, 7.56], "Nb6": [10.85, 8.18, 10.29], "Nb7": [5.32, 7.49, 9.32], "Nb10": [6.41, 10.48, 11.17], "Nb11": [2.82, 10.17, 9.13], "Nb13": [4.95, 0.95, 9.6], "Nb16": [8.67, 6.23, 8.11], "Nb17": [1.59, 1.65, 8.12], "Nb19": [5.63, 8.86, 5.78], "Nb21": [4.68, 3.84, 8.28], "Nb22": [3.81, 6.84, 0.73], "Nb25": [0.8, 5.22, 11.66], "Nb27": [9.29, 11.45, 8.83], "Nb29": [9.84, 0.41, 5.91], "O32": [0.58, 3.28, 8.55], "O33": [11.01, 0.87, 7.54], "O34": [3.65, 1.19, 11.12], "O39": [9.97, 7.63, 8.07], "O40": [11.14, 8.71, 11.96], "O42": [7.87, 10.76, 9.5], "O43": [3.14, 0.53, 8.57], "O45": [9.04, 8.19, 10.75], "O46": [10.49, 11.17, 4.5], "O47": [3.77, 8.51, 8.96], "O48": [4.75, 7.01, 11.06], "O50": [0.69, 8.67, 5.86], "O53": [5.9, 8.28, 7.44], "O57": [9.41, 1.41, 9.76], "O59": [10.65, 3.69, 11.11], "O64": [5.71, 2.01, 8.01], "O67": [8.0, 5.96, 6.46], "O68": [9.15, 4.45, 8.72], "O69": [1.83, 1.74, 6.2], "O73": [4.46, 10.83, 9.9], "O74": [3.05, 3.22, 7.95], "O75": [5.99, 10.8, 5.81], "O77": [1.59, 10.49, 7.62], "O78": [6.32, 0.61, 10.77], "O79": [2.17, 6.74, -0.15], "O80": [1.91, 10.59, 10.61], "O82": [2.88, 5.71, 2.19], "O83": [1.07, 0.98, 3.33], "O85": [4.69, 5.61, 8.79], "O87": [7.22, 6.63, 9.06], "O89": [8.13, 10.31, 0.17], "O90": [0.33, 5.33, 1.53], "O93": [5.63, 4.35, 6.6], "O95": [10.08, 9.89, 2.09], "O96": [6.23, 8.87, 10.22], "O99": [10.98, 6.24, 10.37], "O100": [10.51, 10.06, 9.36], "O104": [1.17, 8.5, 9.02], "F105": [5.85, -0.3, 8.17]}}, {"charge": "0", "unpaired_electrons": 1, "carriers": "on or beside the defect", "formation_energy_in_hse06_ev": 0.47, "formation_energy_in_r2scan_ev": -0.02, "bonds_of_the_added_F": "Nb at 2.05, Nb at 2.10 Å", "atoms_with_most_spin": [{"atom": "Nb3", "spin": 0.73, "from_the_added_atom_angstrom": 2.1, "bonds": "O at 1.81, O at 1.95, O at 2.02, O at 2.02, F at 2.10 Å"}], "other_minima": [{"uncorrected_energy_over_this_in_hse06_ev": -0.22, "unpaired_electrons": 1, "carriers": "some trapped elsewhere in the film"}, {"uncorrected_energy_over_this_in_hse06_ev": 0.13, "unpaired_electrons": 1}, {"uncorrected_energy_over_this_in_hse06_ev": 0.23, "unpaired_electrons": 1}], "unpaired_electrons_tried_in_either_method": [1], "starts": {"HSE06": 4, "r²SCAN": 15}, "largest_force_ev_per_angstrom": 0.014, "relaxed_positions_of_atoms_that_moved_over_0.15_angstrom": {"Nb3": [6.75, 0.44, 6.33], "O33": [10.98, 0.94, 7.63], "O104": [0.42, 7.87, 8.39]}}, {"charge": "−1", "unpaired_electrons": 2, "carriers": "on or beside the defect", "lowest_of_the_charges_tried_at_fermi_levels": "above 3.81 eV", "formation_energy_in_hse06_ev": 4.25, "correction_included_in_hse06_ev": 0.01, "bonds_of_the_added_F": "Nb at 2.05, Nb at 2.12 Å", "atoms_with_most_spin": [{"atom": "Nb3", "spin": 0.73, "from_the_added_atom_angstrom": 2.1, "bonds": "O at 1.82, O at 1.94, O at 2.02, O at 2.03, F at 2.05 Å"}, {"atom": "Nb13", "spin": 0.69, "from_the_added_atom_angstrom": 2.1, "bonds": "O at 1.84, O at 1.97, O at 2.03, O at 2.05, F at 2.12, O at 2.23 Å"}], "other_minima": [{"uncorrected_energy_over_this_in_hse06_ev": 0.04, "unpaired_electrons": 0, "carriers": "some trapped elsewhere in the film"}, {"uncorrected_energy_over_this_in_hse06_ev": 0.5, "unpaired_electrons": 0, "carriers": "some trapped elsewhere in the film"}, {"uncorrected_energy_over_this_in_hse06_ev": 0.73, "unpaired_electrons": 0, "carriers": "some trapped elsewhere in the film"}], "unpaired_electrons_tried_in_either_method": [0, 2], "starts": {"HSE06": 5, "r²SCAN": 26}, "largest_force_ev_per_angstrom": 0.053, "relaxed_positions_of_atoms_that_moved_over_0.15_angstrom": {"Nb3": [6.74, 0.44, 6.33], "O76": [4.48, 3.12, 10.04], "O104": [0.45, 7.88, 8.41]}}], "notes_on_the_results": {"warnings": ["A later check found that this learned potential's quench tends to leave Nb₂O₅ too open. We haven't tested how that affects the defects."]}}